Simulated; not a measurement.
{"formula": "InPSeS3", "space_group": "P1", "property": "electronic permittivity and Born charges", "method": {"name": "HSE06 perturbation theory, with the ions held, on the structure from r²SCAN+rVV10", "program": "dft", "known_error": "In our tests of HSE06 on 19 crystals without moments, the electronic permittivity was typically 2% from the measured one, and at worst 35% too low."}, "notes": ["The indices and the reflectance, at normal incidence, hold well below the gap and above the vibrations, and the polarisability is by Clausius and Mossotti's relation. A single permittivity is a mean over directions, and the single index and the reflectance follow from the mean electronic permittivity. The principal indices are listed lowest first, and the birefringence is their spread.", "Tensors have x along a and y in the plane of a and b, and a Born tensor is that of the atom at its site's listed position, with a row for each direction of the field. An element's sites are numbered in the structure's order.", "The structure's stability wasn't tested in HSE06.", "The remaining notes are on the crystal's structure and ground state.", "The gap in r²SCAN+rVV10 is typically 20 to 30% too narrow, by our tests."], "structure": {"cell": {"a": 5.692, "b": 5.763, "c": 6.046, "alpha": 117.24, "beta": 117.59, "gamma": 90.48}, "sites": [["In", "1a", 0, 0, 0], ["P", "1a", 0.2583, 0.7604, 0.5043], ["Se", "1a", 0.8713, 0.4353, 0.2512], ["S", "1a", 0.1811, 0.1072, 0.7406], ["S", "1a", 0.3733, 0.835, 0.2628], ["S", "1a", 0.5641, 0.6363, 0.7363]], "relaxed_in": "r²SCAN+rVV10", "starting_structure": "a calculated one from the Open Quantum Materials Database"}, "values": {"electronic_permittivity": 5.36, "refractive_index": 2.32, "principal_refractive_indices": [2.274, 2.302, 2.368], "birefringence": 0.094, "reflectance_below_the_gap": 0.157, "electronic_polarisability_Å3_per_formula_unit": 21.2, "electronic_permittivity_tensor": [[5.32, -0.01, 0.15], [-0.01, 5.26, 0.11], [0.15, 0.11, 5.5]], "born_charges_e": [{"site": "In", "mean": 3.02, "tensor": [[2.96, 0.67, -0.05], [-0.77, 2.95, 0.02], [-0.02, 0.05, 3.16]]}, {"site": "P", "mean": 2.74, "tensor": [[2.59, -1.14, 0.01], [1.11, 2.66, 0.02], [-0.07, 0.08, 2.97]]}, {"site": "Se", "mean": -1.13, "tensor": [[-0.72, 0.01, 0.01], [-0.09, -1.49, -0.46], [0.05, -0.56, -1.17]]}, {"site": "S1", "mean": -1.59, "tensor": [[-1.81, 0.25, 0.6], [0.02, -1.2, -0.29], [0.7, -0.32, -1.75]]}, {"site": "S2", "mean": -1.55, "tensor": [[-1.2, -0.04, 0.1], [-0.26, -1.82, 0.73], [0.11, 0.73, -1.62]]}, {"site": "S3", "mean": -1.5, "tensor": [[-1.82, 0.25, -0.67], [-0.01, -1.1, -0.02], [-0.78, 0.02, -1.59]]}]}, "ground_state": {"method": "r²SCAN+rVV10", "program": "dft", "energy_above_hull_meV_per_atom": 26, "magnetic_order": "none"}, "run_times": {"this_property": ["HSE06 single point (6 atoms, 3×3×3 k-mesh): 8 s on 16 vCPUs (Intel Xeon).", "HSE06 DFPT permittivity and Born charges with their ground state (6 atoms, 3×3×3 k-mesh, further k-points of its own for the field's response): 36 s on 16 vCPUs (AMD EPYC).", "Together these used 12 vCPU-minutes."]}}